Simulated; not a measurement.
{"formula": "HfZr7", "space_group": "Immm", "property": "electric field gradients and quadrupole couplings", "method": {"name": "r²SCAN", "program": "dft", "known_error": "In our tests on 74 crystals, 83 quadrupole couplings of various elements lay typically 10% from the measured ones, and within 25% four times in five, though small ones can be far off."}, "notes": ["The gradients are for atoms at rest. Vzz is the tensor's principal value of largest size. A coupling is the size of eQVzz/h, for the isotope's tabulated quadrupole moment Q (Stone, IAEA, INDC(NDS)-0833, 2021). A site's number counts its element's sites in the structure's order.", "Spin–orbit coupling is left out, which can move the gradients at and beside Hf. In our tests it moved some heavy elements' by next to nothing, and Bi's in Bi₂Se₃ by over half."], "caution": "Some of these results are doubtful; see the notes after them.", "structure": {"cell": {"a": 3.138, "b": 9.931, "c": 11.855}, "sites": [["Hf", "2a", 0, 0, 0], ["Zr", "2d", 0.5, 0, 0.5], ["Zr", "4j", 0.5, 0, 0.2435], ["Zr", "8l", 0, 0.2427, 0.3742]], "relaxed_in": "r²SCAN", "starting_structure": "a calculated one from the Alexandria database"}, "values": {"sites": {"Hf": {"Vzz_1e21_V_per_m2": 3.41, "asymmetry": 0.39, "Vzz_axis": "along c", "isotope": "177Hf", "quadrupole_coupling_size_MHz": 278, "highest_NQR_line_MHz": 58.7}, "Zr1": {"Vzz_1e21_V_per_m2": 7.74, "asymmetry": 0.36, "isotope": "91Zr", "quadrupole_coupling_size_MHz": 33.0, "highest_NQR_line_MHz": 9.65}, "Zr2": {"Vzz_1e21_V_per_m2": 4.01, "asymmetry": 0.19, "isotope": "91Zr", "quadrupole_coupling_size_MHz": 17.1, "highest_NQR_line_MHz": 5.09}, "Zr3": {"Vzz_1e21_V_per_m2": 6.1, "asymmetry": 0.35, "isotope": "91Zr", "quadrupole_coupling_size_MHz": 25.9, "highest_NQR_line_MHz": 7.61}}}, "ground_state": {"method": "r²SCAN", "program": "dft", "energy_above_hull_meV_per_atom": 37, "magnetic_order": "none"}, "notes_on_the_results": {"notes": ["At Zr1, Zr2 and Zr3, a coarser mesh of k-points may change the gradient by up to a quarter, or by 0.04 × 10²¹ V/m² where it is small."]}, "run_times": {"this_property": ["r²SCAN single point with electric field gradients, 2 runs (8 atoms): 15 s (1,029 k-points) and 26 s (2,187 k-points) on 16 vCPUs (AMD EPYC)."]}}